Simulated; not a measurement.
{"material": "amorphous In₃₈Al₂₃Si₂₀Sn₁₉ oxide", "nominal_atomic_percent": {"Al": 8.53, "In": 14.1, "O": 62.89, "Si": 7.42, "Sn": 7.05}, "how_its_cells_were_made": "The learned potential PET-MAD-S 1.6 cooled 6 melts of about 99 atoms (starting temperature 3000 to 4000 K) at 65 to 87 K/ps, with its pressure corrected to DFT's, to 45% of their starting temperature, and then to 300 K in a few ps. VASP, in r²SCAN+rVV10 without spin, then relaxed each glass's atoms and volume at 0 K. Springs kept the hot anions from pairing. So fast a quench leaves more disorder than a real glass has, and the composition may really crystallise or unmix.", "cell": "Number 4 of 6. One cell's values scatter about the glass's.", "atoms_in_the_cell": {"Al": 9, "In": 15, "O": 64, "Si": 7, "Sn": 7}, "structure": {"method": "A learned potential's quench, last relaxed in r²SCAN+rVV10 by our DFT code.", "cubic_cell_side_angstrom": 10.847, "positions_angstrom": {"Al": [[6.18, 9.06, 7.23], [6.84, 1.9, 10.8], [3.66, 3.65, 1.39], [10.58, 5.47, 9.07], [3.15, 0.54, 0.68], [0.1, 0.74, 0.88], [8.98, 9.89, 7.03], [0.8, 7.6, 7.75], [2.6, 5.6, 6.04]], "In": [[7.57, 4.39, 8.87], [6.06, 6.25, 6.03], [4.74, 5.71, 3.38], [9.34, 1.88, 3.49], [9.02, 7.09, 6.58], [10.54, 9.67, 3.76], [10.62, 3.02, 6.77], [1.08, 10.78, 8.73], [6.71, 1.81, 6.11], [3.73, 8.13, 7.96], [8.5, 4.57, 4.76], [3.26, 2.06, 5.94], [7.97, 10.02, 1.09], [7.67, 7.55, 9.72], [3.73, 9.39, 4.48]], "O": [[5.67, 7.32, 7.74], [0.72, 4.1, 8.37], [6.67, 5.49, 4.03], [8.17, 0.91, 10.11], [7.44, 0.96, 3.92], [3.62, 3.39, 8.44], [8.62, 2.56, 5.7], [9.17, 6.66, 4.39], [0.4, 4.91, 2.26], [5.48, 3.58, 2.25], [1.71, 0.43, 1.89], [9.11, 9.95, 5.18], [5.41, 1.87, 9.84], [10.53, 3.71, 4.77], [4.12, 4.73, 0.03], [1.62, 8.97, 3.96], [10.46, 4.59, 10.65], [6.7, 0.9, 1.38], [1.82, 7.46, 1.05], [3.97, 1.81, 1.58], [0.45, 7.09, 9.48], [5.71, 6.17, 1.49], [5.11, 2.28, 4.77], [4.04, 9.94, 0.53], [9.08, 8.55, 0.04], [4.69, 1.33, 7.26], [0.53, 10.08, 10.74], [0.28, 0.87, 4.11], [4.34, 7.48, 10.38], [2.17, 2.57, 3.34], [7.83, 5.34, 6.64], [7.91, 8.72, 7.96], [6.35, 5.88, 9.89], [10.76, 1.56, 10.02], [10.7, 6.08, 7.24], [2.84, 0.48, 4.51], [5.11, 9.53, 8.91], [7.42, 3.56, 0.08], [1.57, 6.15, 4.61], [2.36, 6.72, 7.31], [2.19, 3.87, 5.78], [10.36, 8.68, 7.03], [6.5, 8.85, 0.16], [5.4, 10.33, 3.59], [2.51, 1.05, 9.96], [6.92, 8.19, 5.6], [1.9, 3.43, 0.47], [8.85, 5.97, 9.05], [6.22, 3.27, 7.75], [1.87, 9.03, 8.19], [4.52, 9.24, 6.33], [8.45, 6.23, 1.77], [10.62, 2.42, 1.6], [9.75, 0.31, 8.03], [8.3, 3.56, 2.94], [3.83, 7.62, 3.35], [4.23, 5.61, 5.46], [9.69, 0.03, 2.02], [7.98, 8.69, 2.91], [1.42, 1.68, 7.45], [10.4, 7.92, 2.47], [7.11, 10.61, 6.57], [3.03, 4.86, 2.63], [9.06, 2.83, 8.4]], "Si": [[1.75, 1.05, 3.43], [4.98, 9.04, 10.46], [5.03, 6.04, 10.83], [8.9, 7.27, 2.9], [9.36, 1.44, 9.16], [0.34, 3.87, 1.01], [4.95, 2.45, 8.43]], "Sn": [[1.9, 7.25, 2.96], [7.16, 4.69, 1.77], [1.92, 2.86, 9.3], [7.18, 9.83, 4.48], [5.59, 1.54, 2.95], [0.16, 8.16, 0.28], [1.37, 4.27, 3.87]]}}, "density": {"method": "The volume that VASP's r²SCAN+rVV10 gave after the learned potential's quench.", "known_error": "It was 4% from the measured density (root mean square) in 45 oxide glasses and dense films.", "g_per_cm3": 5.23}, "thermal_conductivity": {"method": "Calculated by the harmonic theory of Allen and Feldman, in r²SCAN+rVV10 without spin, by our plane-wave PAW DFT code. That relaxed the cell's atoms again at its volume, to 0.003 eV/Å, and found its force constants by perturbation theory, at 500 eV and Γ. They were interpolated to 4×4×4 wavevectors, with the long-ranged forces of the Born charges. A mode's diffusivity sums its couplings to the others by the heat flux, and we gave that sum's delta function a Gaussian's standard deviation of 1.2 meV, which is four spacings of the lower half of the modes. The modes have Bose–Einstein statistics, and the structure is frozen at every temperature. Anharmonicity, the long free paths of sound waves, any electrons' heat and a film's interfaces are left out.", "known_error": "It usually reads low, and it failed its check on films. For about 55 bulk oxide glasses at room temperature, it gave a median 0.8 of the measured value, and 0.65 to 1.1 for eight in ten. About a quarter of those were measured as diffusivities, which we multiplied by our own heat capacities. For 19 oxide and nitride films the median was 0.8 too, but that range was 0.5 to 1.6, and it predicted the changes between one laboratory's films no better than assuming none. In–Zn and In–Ga–Zn oxides read 0.45 to 0.75, and no oxide of Hf or Zr could be checked. Other temperatures are nearly unchecked, and the cold values can be much lower still, as Si₃N₄'s was at 100 K.", "cautions": ["Some of these results are doubtful; see the notes after them."], "at_300_k_w_per_m_k": 0.739, "along_x_y_and_z_at_300_k_w_per_m_k": [0.788, 0.756, 0.672], "by_temperature_w_per_m_k": {"100 K": 0.394, "150 K": 0.529, "200 K": 0.624, "250 K": 0.691, "300 K": 0.739, "400 K": 0.798, "500 K": 0.832, "600 K": 0.852}, "notes_on_the_results": {"cautions": ["In this cell, some interpolated modes away from Γ are imaginary, and are left out."]}}, "dielectric_response": {"method": "Perturbation theory in r²SCAN+rVV10 by our DFT code, on a shifted 2×2×2 mesh, with the ions' part from the harmonic modes at Γ. One soft mode can dominate that part in a cell.", "known_error": "These weren't themselves checked against measurements. In 356 oxide cells both constants were a median 2% above those of a method in VASP, whose static constant erred by about 25% against measured oxides. That one was 1.6 to 1.8 times too high for five of nine films with much La or Zr, and only 0.4 to 0.6 of the four highest measured constants, those of Nb₂O₅, SrTa₂O₆, LaLuO₃ and a bismuth borate.", "electronic_dielectric_constant": 3.54, "static_dielectric_constant": 13.5, "mean_born_charges_e": {"Al": 2.93, "In": 3.23, "O": -1.95, "Si": 3.24, "Sn": 3.91}}, "run_times": ["r²SCAN+rVV10 relaxation, perturbation theory with a field and Allen–Feldman sums in our DFT code (102 atoms): 553 s on 16 vCPUs (AMD EPYC)."]}